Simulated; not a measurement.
{"formula": "Pb2CoPaS5", "space_group": "Cmc2_1", "property": "electric field gradients and quadrupole couplings", "method": {"name": "r²SCAN", "program": "dft", "known_error": "In our tests on 74 crystals, none a known magnet or with a U, 83 quadrupole couplings lay typically 10% from the measured ones, but small ones can be far off, and in four salts with nearly degenerate d orbitals Fe's Mössbauer splittings were mostly 1.6 to 3 times too large."}, "notes": ["The gradients are for atoms at rest. Vzz is the tensor's principal value of largest size. A coupling is the size of eQVzz/h, for the isotope's tabulated quadrupole moment Q (Stone, IAEA, INDC(NDS)-0833, 2021). A site's number counts its element's sites in the structure's order.", "Spin–orbit coupling is left out, which can move the gradients at and beside Pb and Pa. In our tests it moved some heavy elements' by next to nothing, and Bi's in Bi₂Se₃ by over half.", "We haven't compared a gradient at Pb1 and Pb2 with measurement, so the known error doesn't cover it.", "The gradients are those of the magnetic state, whose order, uneven filling of the orbitals or slight distortion can give a site a gradient or an asymmetry that the structure's symmetry forbids. Where it makes a site's atoms differ, the largest is given. An NQR line leaves out the hyperfine field of that order, which would split it.", "The remaining notes are on the crystal's structure and ground state.", "Few compounds of Pa have been made, so a missing competing phase is likelier than usual.", "The ground state's band edges weren't searched for again with spin–orbit coupling, so its gap with that may be too wide. The ground state's two gaps alone don't show whether spin–orbit coupling has inverted the bands.", "r²SCAN's large moments can open a gap in a chalcogenide or pnictide of Fe, Co or Ni that is really a metal, as FeSe is, though a real gap may also be over twice as wide.", "r²SCAN can choose the wrong magnetic order, or give one to a crystal that really has none."], "caution": "Some of these results are doubtful; see the notes after them.", "values": {"sites": {"Pb1": {"Vzz_1e21_V_per_m2": 10.8, "asymmetry": 0.25}, "Pb2": {"Vzz_1e21_V_per_m2": 26.3, "asymmetry": 0.03}, "Co": {"Vzz_1e21_V_per_m2": -2.42, "asymmetry": 0.98, "isotope": "59Co", "quadrupole_coupling_size_MHz": 24.5, "highest_NQR_line_MHz": 4.72}, "Pa": {"Vzz_1e21_V_per_m2": null}, "S1": {"Vzz_1e21_V_per_m2": -3.44, "asymmetry": 0.58, "isotope": "33S", "quadrupole_coupling_size_MHz": 5.77, "highest_NQR_line_MHz": 3.04}, "S2": {"Vzz_1e21_V_per_m2": 2.38, "asymmetry": 0.33, "isotope": "33S", "quadrupole_coupling_size_MHz": 4.0, "highest_NQR_line_MHz": 2.04}, "S3": {"Vzz_1e21_V_per_m2": 4.36, "asymmetry": 0.1, "isotope": "33S", "quadrupole_coupling_size_MHz": 7.31, "highest_NQR_line_MHz": 3.66}, "S4": {"Vzz_1e21_V_per_m2": -4.58, "asymmetry": 0.41, "isotope": "33S", "quadrupole_coupling_size_MHz": 7.68, "highest_NQR_line_MHz": 3.95}, "S5": {"Vzz_1e21_V_per_m2": -2.9, "asymmetry": 0.29, "isotope": "33S", "quadrupole_coupling_size_MHz": 4.87, "highest_NQR_line_MHz": 2.47}}}, "structure": {"cell": {"a": 3.947, "b": 17.253, "c": 12.596}, "sites": [["Pb", "4a", 0, 0.1001, 0], ["Pb", "4a", 0, 0.1089, 0.3467], ["Co", "4a", 0, 0.4314, 0.2121], ["Pa", "4a", 0, 0.2008, 0.6357], ["S", "4a", 0, 0.0503, 0.6133], ["S", "4a", 0, 0.283, 0.9924], ["S", "4a", 0, 0.3061, 0.277], ["S", "4a", 0, 0.3565, 0.6563], ["S", "4a", 0, 0.4959, 0.3726]], "relaxed_in": "r²SCAN", "starting_structure": "a calculated one from the Alexandria database"}, "ground_state": {"method": "r²SCAN", "program": "dft", "energy_above_hull_meV_per_atom": 10, "magnetic_order": "antiferromagnetic"}, "notes_on_the_results": {"notes": ["In 10²¹ V/m², Vzz comes out as +21.3 (asymmetry 0.42) at Pa. That isn't given as a value, since the f shell may be partly filled, and this calculation can't be relied on for which of its orbitals are filled.", "By Löwdin's projections, Co's d orbitals hold 7.63 electrons, and dxy + dx²−y² − (dxz + dyz)/2 − dz² is +0.01, with z along the axis of Vzz. These counts move charge from anions to cations, so they compare only between sites with like neighbours, and to about 0.03 electron. A positive imbalance makes Vzz more positive, but uneven p orbitals, which aren't counted, often outweigh it.", "Where the asymmetry is near 1, Vzz's sign and axis say little."]}, "run_times": {"this_property": ["r²SCAN single point with electric field gradients (36 atoms, 72 k-points, spin-polarised): 4.1 min on 16 vCPUs (Intel Xeon).", "r²SCAN single point (36 atoms, 72 k-points, spin-polarised): 5.2 min on 16 vCPUs (Intel Xeon).", "Together these used 2.5 vCPU-hours."]}}